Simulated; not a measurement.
{"formula": "Ni12SnGe3", "space_group": "P4/mmm", "property": "Mössbauer parameters", "of": {"nucleus": "119Sn"}, "method": {"name": "r²SCAN", "program": "dft", "known_error": "In our tests its isomer shifts missed 27 measured ones by 0.12 mm/s on average, and its splittings were typically a quarter off, and too large for tin(II)."}, "notes": ["The parameters are for atoms at rest. Velocities are for the γ ray of 23.87 keV. The splitting has the sign of eQVzz, for the excited level's tabulated quadrupole moment Q of −132 mb (Stone, IAEA, INDC(NDS)-0833, 2021).", "The hyperfine field rests on the calculated magnetic order, leaves out its orbital and dipolar parts, and isn't given as a value. At Sb in Pd₂MnSb it was 15% too large (Phys. Rev. C 13, OSTI 7362589).", "The isomer shift is against CaSnO₃ or SnO₂, from the density at the nucleus by a straight line that is fitted to the measured shifts of 27 sites. How well it ranks similar crystals hasn't been tested.", "Spin–orbit coupling is left out, which can move the gradients at and beside Sn. In our tests it moved some heavy elements' by next to nothing, and Bi's in Bi₂Se₃ by over half.", "The gradients are those of the magnetic state, whose order, uneven filling of the orbitals or slight distortion can give a site a gradient or an asymmetry that the structure's symmetry forbids."], "caution": "The crystal's structure or ground state is in some doubt; see the notes after the results.", "values": {"sites": {"Sn": {"isomer_shift_mm_per_s": 1.43, "quadrupole_splitting_mm_per_s": -0.18, "Vzz_1e21_V_per_m2": 2.13, "asymmetry": 0, "Vzz_axis": "along c", "contact_hyperfine_field_T": null}}}, "structure": {"cell": {"a": 3.579, "c": 14.244}, "sites": [["Ni", "1a", 0, 0, 0], ["Ni", "1b", 0, 0, 0.5], ["Ni", "2g", 0, 0, 0.256], ["Ni", "4i", 0, 0.5, 0.1345], ["Ni", "4i", 0, 0.5, 0.3778], ["Sn", "1c", 0.5, 0.5, 0], ["Ge", "1d", 0.5, 0.5, 0.5], ["Ge", "2h", 0.5, 0.5, 0.2551]], "relaxed_in": "r²SCAN", "starting_structure": "a calculated one from the Alexandria database"}, "ground_state": {"method": "r²SCAN", "program": "dft", "energy_above_hull_meV_per_atom": 8, "magnetic_order": "ferromagnetic", "kind_of_order_is_decided_in_this_method": false}, "notes_on_the_results": {"notes": ["At Sn the calculation gives a contact hyperfine field of −1.4 T, counted as positive along the crystal's net spin moment.", "By Löwdin's projections, Sn's valence shell holds 1.46 s and 3.01 p electrons, of which the p orbital along the axis of Vzz holds 1.01 electrons, and the two across it 1.00 each on average. These counts move charge from anions to cations, so they compare only between sites with like neighbours, and to about 0.03 electron. In our tests an imbalance of under 0.2 electron followed the gradient poorly. In a few test crystals an s electron was worth about +3.6 mm/s of shift, and a p electron −0.4.", "The remaining notes are on the crystal's structure and ground state.", "The magnetic order is undecided, since the lowest states are too close to rank with confidence. DFT often gives a metal weak moments that the real one lacks, so this one's may not be real."]}, "run_times": {"this_property": ["r²SCAN single point with electric field gradients, 2 runs (16 atoms, spin-polarised): 68 s (484 k-points) and 2.2 min (972 k-points) on 16 vCPUs (AMD EPYC).", "r²SCAN single point (16 atoms, 1,176 k-points, spin-polarised): 2.3 min on 16 vCPUs (AMD EPYC).", "Together these used 90 vCPU-minutes."]}}